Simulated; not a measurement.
{"formula": "Ca3ScAg4", "space_group": "P4/mmm", "property": "plasma frequency and Fermi velocity", "method": {"name": "r²SCAN", "program": "The DFT code and BoltzTraP2 26.3.1", "known_error": "In our tests on 28 metals, its plasma frequencies missed the measured ones by 13% in the median and were mostly too high, most of all in the magnets Fe and FeSn, at 1.7 and 2.6 times the measured."}, "notes": ["BoltzTraP2 interpolated the bands from 693 irreducible k-points. The sums over the Fermi surface are at 300 K, without spin–orbit coupling. The plasma frequency is Drude's, unscreened. All electrons are taken to have one mean free path λ, which isn't calculated. Correlations that make electrons heavier are left out."], "values": {"plasma_frequency_eV": 5.29, "rms_fermi_velocity_1e5_m_per_s": 5.68, "resistivity_times_mean_free_path_1e-16_ohm_m2": 11.0, "lowest_plasma_frequency_eV": 5.09, "highest_plasma_frequency_eV": 5.38, "resistivity_times_mean_free_path_along_best_axis_1e-16_ohm_m2": 10.6, "resistivity_times_mean_free_path_along_worst_axis_1e-16_ohm_m2": 11.7}, "structure": {"cell": {"a": 3.589, "c": 14.655}, "sites": [["Ca", "1a", 0, 0, 0], ["Ca", "2g", 0, 0, 0.2599], ["Sc", "1b", 0, 0, 0.5], ["Ag", "2h", 0.5, 0.5, 0.1284], ["Ag", "2h", 0.5, 0.5, 0.3975]], "relaxed_in": "r²SCAN", "starting_structure": "a calculated one from the Alexandria database"}, "ground_state": {"method": "r²SCAN", "program": "dft", "energy_above_hull_meV_per_atom": 33, "magnetic_order": "none"}, "notes_on_the_results": {"notes": ["The plasma frequency is 5.38 eV in the ab plane and 5.09 along c, with a root mean square of 5.29. On their own k-mesh, these sums have 0.78 states per eV and atom at the Fermi level.", "The resistivity times λ is 10.6 × 10⁻¹⁶ Ω m² in the ab plane and 11.7 along c, with a harmonic mean of 11.0."]}, "run_times": {"this_property": ["r²SCAN single point with band energies, 2 runs (8 atoms, 256 k-points): 19 s (bands at 56 k-points) and 23 s (bands at 112 k-points) on 4 vCPUs (AMD EPYC).", "r²SCAN single point with band energies, 5 runs (8 atoms, 256 k-points): from 10 s (bands at 300 k-points) to 18 s (bands at 320 k-points) on 16 vCPUs, summing to 71 s.", "BoltzTraP2, band interpolation and Boltzmann transport, 4 runs (8 atoms, 8 bands): from 5 s (56 irreducible k-points) to 10 s (693 irreducible k-points) on 4 vCPUs (AMD EPYC), summing to 33 s.", "Together these used 24 vCPU-minutes."]}}